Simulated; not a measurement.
{"formula": "MgGeO3", "space_group": "P2_1/m", "property": "infrared spectrum", "method": {"name": "r²SCAN+rVV10, from the harmonic vibrations at Γ and the Born charges, with the response to a field in r²SCAN", "program": "dft", "known_error": "In our tests of r²SCAN on 200 measured infrared and Raman lines of 41 crystals, half of the frequencies were within 1.6% and nine in ten within 7%, soft ones worst, but no intensity was compared with a measurement."}, "notes": ["By symmetry, the optical modes are 10Ag + 5Bg, seen in Raman spectra alone; and 4Au + 8Bu, seen in infrared spectra alone.", "Only a few kinds of bond are examined in naming a mode's motion, so it may also stretch others.", "The lines are at their harmonic, transverse frequencies. Stability away from Γ wasn't calculated. Intensities are areas, averaged over directions and for a mole of the formula as it's written. A relative one has the largest as 100, and is null where symmetry forbids the line. Brackets give the direction of the field that is absorbed. Only the main shares of the kinetic energy are given.", "The remaining notes are on the crystal's structure and ground state.", "The gap in r²SCAN+rVV10 is typically 20 to 30% too narrow, by our tests."], "caution": "Some of these results are doubtful; see the notes after them.", "values": {"infrared_active_lines": 12, "strongest_line_cm-1": 501, "its_intensity_km_per_mol": 536, "total_intensity_km_per_mol": 2754, "highest_polar_longitudinal_frequency_cm-1": 931, "lines": [{"frequency_cm-1": 89, "symmetry": "Bg", "relative_intensity": null, "raman_active": true, "kinetic_energy": "Ge 64%, O 25%"}, {"frequency_cm-1": 93, "symmetry": "Ag", "relative_intensity": null, "raman_active": true, "kinetic_energy": "Ge 56%, O 25%, Mg 19%"}, {"frequency_cm-1": 146, "symmetry": "Ag", "relative_intensity": null, "raman_active": true, "kinetic_energy": "O 61%, Ge 27%"}, {"frequency_cm-1": 171, "symmetry": "Ag", "relative_intensity": null, "raman_active": true, "kinetic_energy": "Ge 46%, O 45%"}, {"frequency_cm-1": 172, "symmetry": "Bu (⊥ b)", "relative_intensity": 6, "raman_active": false, "kinetic_energy": "O 93%"}, {"frequency_cm-1": 180, "symmetry": "Au (∥ b)", "relative_intensity": 4, "raman_active": false, "kinetic_energy": "Mg 37%, Ge 33%, O 30%"}, {"frequency_cm-1": 211, "symmetry": "Bg", "relative_intensity": null, "raman_active": true, "kinetic_energy": "Mg 47%, O 33%, Ge 20%"}, {"frequency_cm-1": 269, "symmetry": "Bu (⊥ b)", "relative_intensity": 40, "raman_active": false, "kinetic_energy": "Mg 54%, O 39%"}, {"frequency_cm-1": 294, "symmetry": "Ag", "relative_intensity": null, "raman_active": true, "kinetic_energy": "Mg 71%, O 25%"}, {"frequency_cm-1": 298, "symmetry": "Bu (⊥ b)", "relative_intensity": 18, "raman_active": false, "kinetic_energy": "O 60%, Mg 22%, Ge 18%"}, {"frequency_cm-1": 318, "symmetry": "Au (∥ b)", "relative_intensity": 14, "raman_active": false, "kinetic_energy": "O 96%"}, {"frequency_cm-1": 332, "symmetry": "Bg", "relative_intensity": null, "raman_active": true, "kinetic_energy": "O 99%"}, {"frequency_cm-1": 356, "symmetry": "Ag", "relative_intensity": null, "raman_active": true, "kinetic_energy": "O 77%, Mg 17%"}, {"frequency_cm-1": 421, "symmetry": "Bu (⊥ b)", "relative_intensity": 11, "raman_active": false, "kinetic_energy": "Mg 44%, Ge 29%, O 27%"}, {"frequency_cm-1": 428, "symmetry": "Ag", "relative_intensity": null, "raman_active": true, "kinetic_energy": "O 91%"}, {"frequency_cm-1": 462, "symmetry": "Bu (⊥ b)", "relative_intensity": 72, "raman_active": false, "kinetic_energy": "O 59%, Mg 37%"}, {"frequency_cm-1": 487, "symmetry": "Ag", "relative_intensity": null, "raman_active": true, "kinetic_energy": "Mg 62%, O 20%, Ge 17%"}, {"frequency_cm-1": 501, "symmetry": "Au (∥ b)", "relative_intensity": 100, "raman_active": false, "kinetic_energy": "O 56%, Mg 43%"}, {"frequency_cm-1": 506, "symmetry": "Bg", "relative_intensity": null, "raman_active": true, "kinetic_energy": "O 57%, Mg 43%"}, {"frequency_cm-1": 603, "symmetry": "Bu (⊥ b)", "relative_intensity": 17, "raman_active": false, "kinetic_energy": "O 79%, Ge 18%", "motion": "stretches Ge–O"}, {"frequency_cm-1": 620, "symmetry": "Ag", "relative_intensity": null, "raman_active": true, "kinetic_energy": "O 81%, Ge 18%", "motion": "stretches Ge–O"}, {"frequency_cm-1": 693, "symmetry": "Au (∥ b)", "relative_intensity": 86, "raman_active": false, "kinetic_energy": "O 85%", "motion": "stretches Ge–O"}, {"frequency_cm-1": 704, "symmetry": "Bg", "relative_intensity": null, "raman_active": true, "kinetic_energy": "O 86%", "motion": "stretches Ge–O"}, {"frequency_cm-1": 734, "symmetry": "Bu (⊥ b)", "relative_intensity": 95, "raman_active": false, "kinetic_energy": "O 86%", "motion": "stretches Ge–O"}, {"frequency_cm-1": 790, "symmetry": "Ag", "relative_intensity": null, "raman_active": true, "kinetic_energy": "O 85%, Ge 15%", "motion": "stretches Ge–O"}, {"frequency_cm-1": 862, "symmetry": "Bu (⊥ b)", "relative_intensity": 52, "raman_active": false, "kinetic_energy": "O 91%", "motion": "stretches Ge–O"}, {"frequency_cm-1": 878, "symmetry": "Ag", "relative_intensity": null, "raman_active": true, "kinetic_energy": "O 90%", "motion": "stretches Ge–O"}]}, "structure": {"cell": {"a": 5.544, "b": 2.977, "c": 7.28, "beta": 99.1}, "sites": [["Mg", "2e", 0.1882, 0.25, 0.1385], ["Ge", "2e", 0.2827, 0.25, 0.6997], ["O", "2e", 0.0713, 0.25, 0.8556], ["O", "2e", 0.5788, 0.25, 0.8145], ["O", "2e", 0.7678, 0.25, 0.4361]], "relaxed_in": "r²SCAN+rVV10", "starting_structure": "a calculated one from the Alexandria database"}, "ground_state": {"method": "r²SCAN+rVV10", "program": "dft", "energy_above_hull_meV_per_atom": 68, "magnetic_order": "none"}, "notes_on_the_results": {"notes": ["The second strongest line, at 734 cm⁻¹, is 95% as strong as the strongest, so a small error could make them change places.", "The Born charges, as means over directions and each element's atoms, are 2.12 for Mg, 3.13 for Ge and −1.75 for O. A line's dipole needn't follow from the mean Born charges, since their principal values run from 2.57 to 3.78 for Ge and from −2.57 to −1.16 for O.", "The remaining notes are on the crystal's structure and ground state.", "Another structure of this formula, a measured one (COD 9003753) in space group R-3, lies 68 meV per atom below the crystal."]}, "run_times": {"this_property": ["r²SCAN+rVV10 finite-difference Γ-point phonons with their ground state (10 atoms, 84 k-points): 54 s on 16 vCPUs (Intel Xeon).", "r²SCAN DFPT permittivity and Born charges with their ground state (10 atoms, 84 k-points, further k-points of its own for the field's response): 9 s on 16 vCPUs (AMD EPYC).", "Together these used 17 vCPU-minutes."]}}